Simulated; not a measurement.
{"formula": "SrCuInS3", "space_group": "P2_1/m", "property": "point defect", "of": {"defect": "Ho on Sr's site"}, "method": {"name": "HSE06 supercell at one k-point, with the atoms held where r²SCAN left them after a search in PBEsol, and corrected for its size, with the 4f electrons of Ho held in the core, as many as Ho³⁺ has", "program": "VASP 6.6.1, with our DFT code for the band gap and the permittivities, and pydefect 0.10.1 for the correction", "known_error": "This sort of defect wasn't checked systematically, but donors' levels deeper than 0.1 eV were 0.3 eV from measured ones on average, and anion vacancies' 0.5 eV; any level at which the 4f shell of Ho gains or loses an electron is missing, and so is any charge that needs one."}, "notes": ["Charges from +1 to −3 were calculated, in a supercell of 48 atoms whose images lie 10.2 Å apart. There, at one mean-value k-point, away from Γ, VASP relaxed 19 defect structures with PBEsol, and then, with r²SCAN, the best at each charge that the defect held. A relaxation stops, often at its first step in the second functional, once it is predicted to gain under 4 meV more in the first or 8 meV in the second, and that gain is counted. One that runs out of steps may have up to 50 meV left. The size correction (after Kumagai and Oba) uses a static permittivity of 12 to 21 by axis.", "The 4f electrons of Ho are held in the core, so any band edge, level or trapping that they would bring is left out.", "This Ho has its usual valence at a charge of +1, so at −1 and −3 the last electrons may be trapped on the host's atoms beside it. Only the nearest neighbours are listed, so longer bonds may be left out.", "The remaining notes are on the crystal's structure and ground state.", "r²SCAN puts Cu's and Ag's filled d levels too high, so such a compound's gap is typically 0.6 to 1.1 eV too narrow, and can close."], "caution": "Some of these results are doubtful; see the notes after them.", "structure": {"cell": {"a": 8.117, "b": 3.914, "c": 8.478, "beta": 104.28}, "sites": [["Sr", "2e", 0.1881, 0.25, 0.2435], ["Cu", "2e", 0.0696, 0.25, 0.5795], ["In", "2e", 0.667, 0.25, 0.1561], ["S", "2e", 0.1117, 0.25, 0.8631], ["S", "2e", 0.56, 0.25, 0.8422], ["S", "2e", 0.7754, 0.25, 0.4702]], "relaxed_in": "r²SCAN", "starting_structure": "a calculated one from the Open Quantum Materials Database"}, "values": {"host_band_gap_eV": 1.67, "stable_charges": null, "transition_levels": [{"charges": "+1/-1", "above_valence_band_eV": 1.51, "below_conduction_band_eV": 0.16}, {"charges": "-1/-3", "above_valence_band_eV": null, "below_conduction_band_eV": null}]}, "ground_state": {"method": "r²SCAN", "program": "our DFT code", "energy_above_hull_meV_per_atom": 48, "magnetic_order": "none"}, "notes_on_the_results": {"notes": ["VASP then ran HSE06 on five of the defect's structures and on the perfect cell, with the atoms held. Those are the states that were stable in r²SCAN or might become so, and the hybrid hasn't tested any other charge. The valence-band top is the perfect cell's highest level, moved by r²SCAN's step from its k-point to the true top, and the gap of 1.7 eV is HSE06's by our DFT code.", "As the Fermi level rises through the gap, the defect's charge seems to go from +1 to −1, then −3. (+1/−1) lies 1.51 eV above the valence-band top and 0.16 eV below the conduction-band bottom. It takes more than one electron at once (negative U), and there the charge 0 lies 0.13 eV higher. (−1/−3) isn't settled: at a charge of −2, its hole might trap itself in so polar a crystal, and no distortion that would trap it was calculated. Whatever that state's energy, the charges −1 and −3 cross 1.60 eV above the valence-band top and 0.07 eV below the conduction-band bottom. The charge of −1 may not be stable at all, since the state at a charge of −2 may lie lower.", "Counting from the valence-band top, the study from r²SCAN's energies, in the same gap, has (+1/0) at 1.45 eV. That study's energy at a charge of 0 isn't plain r²SCAN's, whose self-interaction tends to spread a carrier. The trapped electron's energy is taken from its orbital, as calculated in the same structure without that carrier. Not all of that study's levels are settled.", "At a charge of +1, it has 7 S at 2.79 to 3.06 Å and 3 Cu at 3.09 to 3.36 Å, where Sr had 7 S at 3.05 to 3.13 Å and 3 Cu at 3.22 to 3.46 Å. At a charge of −1, it has 7 S at 2.70 to 3.12 Å and 3 Cu at 3.10 to 3.44 Å, where Sr had 7 S at 3.05 to 3.13 Å and 3 Cu at 3.22 to 3.46 Å. At a charge of −3, it has 7 S at 2.70 to 3.16 Å and 3 Cu at 3.11 to 3.47 Å, where Sr had 7 S at 3.05 to 3.13 Å and 3 Cu at 3.22 to 3.46 Å.", "No starting structure put a second electron into the first one's distortion, so a state with two may lie lower than any here, which would deepen its level or add one."]}, "run_times": {"this_property": ["Our DFT code, r²SCAN single point (12 atoms, 36 k-points): 11 s on 4 vCPUs (Intel Xeon).", "Our DFT code, HSE06 single point with band energies (12 atoms, 70 k-points, bands at 1 k-point): 97 s on 16 vCPUs (AMD EPYC).", "Our DFT code, r²SCAN single point with band energies (12 atoms, 72 k-points, bands at 4 k-points): 20 s on 4 vCPUs (Intel Xeon).", "Our DFT code, r²SCAN DFPT Γ-point phonons, permittivity and Born charges with their ground state (12 atoms, 80 k-points, further k-points of its own for the field's response): 91 s on 16 vCPUs (Intel Xeon).", "pydefect, finite-size charge corrections, 28 runs: 2 to 3 s each on 4 vCPUs (Intel Xeon), summing to 61 s.", "Its runs, timed or not, include those on the perfect crystal, and the semilocal search for the defect's structures."]}}